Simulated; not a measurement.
{"formula": "MgFeCrO4", "space_group": "P4_122", "property": "refractive index and optical absorption", "method": {"name": "r²SCAN+U by independent particles, moved to HSE06's gap, without excitons, local fields, phonons or spin–orbit coupling", "program": "dft", "known_error": "We have no test on magnets, and in our tests on 54 other crystals with direct gaps over 1.2 eV, it missed the refractive index measured below the gap by 3% on average."}, "notes": ["In a magnet one shift for all transitions is crude, and those within an ion's own shell, which colour many such crystals, are missing.", "The onsets share the error of HSE06's gap. In our tests on 44 magnetic insulators of 3d metals, HSE06 missed the measured gap, mostly an edge of absorption, by 0.7 eV on average, and was usually too wide.", "The remaining notes are on the crystal's structure and ground state.", "In our tests on oxides, the gap in r²SCAN with a U missed measured ones by 0.5 eV on average, and was about as often too wide as too narrow.", "r²SCAN+U can choose the wrong magnetic order, or give one to a crystal that really has none."], "values": {"refractive_index_at_long_wavelengths": 2.08, "electronic_permittivity": 4.33, "refractive_index_at_589_nm": 2.16, "refractive_index_at_589_nm_by_polarisation": {"across c": 2.17, "along c": 2.16}, "birefringence_at_long_wavelengths": 0.011, "birefringence_at_589_nm": 0.011, "abbe_number": 16, "onset_of_direct_absorption_at_1_per_μm_eV": 3.44, "onset_above_band_gap_eV": 0.28, "onset_of_direct_absorption_at_10_per_μm_eV": 3.67, "direct_absorption_at_589_nm_per_μm": 0, "efficiency_of_an_ideal_solar_cell_0.5_μm_thick_by_direct_absorption_percent": 1.6}, "structure": {"cell": {"a": 5.893, "c": 8.322}, "sites": [["Mg", "4a", 0, 0.2479, 0], ["Fe", "4c", 0.2516, 0.2516, 0.375], ["Cr", "4b", 0.5, 0.2476, 0], ["O", "8d", 0.016, 0.2595, 0.7516], ["O", "8d", 0.2587, 0.4862, 0.9881]], "relaxed_in": "r²SCAN+U (U = 2.5 eV on Fe and 1 eV on Cr)", "starting_structure": "a calculated one from the Open Quantum Materials Database"}, "ground_state": {"method": "r²SCAN+U", "program": "dft", "energy_above_hull_meV_per_atom": 0, "magnetic_order": "ferrimagnetic"}, "notes_on_the_results": {"notes": ["Every transition is moved up by 1.23 eV, which makes the least direct gap 3.25 eV, as in HSE06. The band gap in HSE06 is 3.17 eV, and without phonons nothing is absorbed between the two.", "The transition across r²SCAN+U's least direct gap, at M, is weak: its Kane energy 2|p|²/m is 0.05 eV, as a mean over polarisations (0.00 across c and 0.16 along c). The first transition at that point whose mean Kane energy is 1 eV or more lies 2.99 eV higher.", "The polarisations' onsets lie close together: their spread, from where one reaches 1 per μm to where all do, is 0.01 eV.", "Up to 10 eV, the mean ε₂, smoothed by 0.1 eV, has peaks of 3.5 at 4.1 eV and 6.7 at 7.6 eV.", "Sunlight (AM1.5G) offers 1.2 mA/cm² above the band gap of 3.17 eV, of which a film 500 nm thick on a mirror, with no reflection at its front, absorbs 0.6 by direct transitions. With only the radiative loss of a perfect absorber with that gap, a film's efficiency would be 1.6%."]}, "run_times": {"this_property": ["HSE06 single point with band energies (28 atoms, 32 k-points, bands at 1 k-point, spin-polarised): 54 s on 16 vCPUs (AMD EPYC).", "r²SCAN+U single point with independent-particle optics (28 atoms, 150 k-points, 75-point k-mesh for the optics, 242 bands, k·p interpolation between the k-points, spin-polarised): 69 s on 16 vCPUs (AMD EPYC).", "r²SCAN+U single point with independent-particle optics (28 atoms, 150 k-points, 1 k-point for the optics, 77 empty bands, spin-polarised): 60 s on 16 vCPUs (AMD EPYC).", "Together these used 49 vCPU-minutes."]}}